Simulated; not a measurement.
{"formula": "CaLaRh5As2", "space_group": "P4/mmm", "property": "relaxed structure and formation energy", "method": {"name": "r²SCAN", "program": "dft", "known_error": "On compounds other than oxides and halides in our tests, it missed measured formation enthalpies by 0.06 eV per atom and volumes by 1.6% on average. Its competing phases and elements may have used any of our builds. Put on one zero, their energies agreed within 0.13 meV per atom in nine of ten, but about one magnetic run in fifty ended in another state."}, "notes": ["A learned potential took the relaxation's first steps, and DFT finished it. No distortion of lower symmetry was looked for, except any that an order of spins or orbitals brings, so the crystal may be unstable against one.", "The hull is built from a list of measured and predicted phases of these elements, in the same method. Most of those were relaxed by a learned potential and then loosely by DFT, which in a few left the potential's cell as it was.", "In our tests the cohesive energies of 22 transition metals missed by 0.4 eV per atom on average, and a compound carries its elements' errors in proportion.", "The states at the Fermi level are averaged over about 0.1 eV.", "A label such as Rh1 counts that element's sites, in the structure's order.", "Our list of phases has no other structure of this formula, so none was compared."], "values": {"formation_energy_eV_per_atom": -0.745, "energy_above_hull_meV_per_atom": 58, "cohesive_energy_eV_per_atom": 5.07, "band_gap_eV": 0.0, "states_at_fermi_level_per_eV_per_atom": 0.42, "unenhanced_sommerfeld_coefficient_mJ_per_K2_per_mol_of_atoms": 1.0, "density_g_per_cm3": 8.73, "volume_Å3_per_atom": 17.82, "magnetic_order": "none", "dimensions_of_bonding": 3, "is_polar": false, "nearest_neighbours_Å": {"Rh–As": 2.36, "La–Rh": 2.97, "Ca–Rh": 3.2}, "neighbours": {"Ca": "8 Rh at 3.20 Å and 8 As at 3.25 Å", "La": "12 Rh (4 at 2.97 and 8 at 2.99 Å) [cuboctahedron]", "Rh1": "4 La at 2.97 Å, 8 Rh at 2.99 Å and 2 As at 3.22 Å", "Rh2": "2 As at 2.36 Å (126° apart), 6 Rh (4 at 2.97 and 2 at 2.99 Å), 2 La at 2.99 Å and 2 Ca at 3.20 Å", "As": "5 Rh (4 at 2.36 and 1 at 3.22 Å), 1 As at 2.66 Å and 4 Ca at 3.25 Å"}, "lowest_mixture_of_other_formulas": [{"formula": "Ca5Rh19As12", "space_group": "P-62m", "share_of_atoms": 0.46, "formation_energy_eV_per_atom": -0.804, "structure_is_by_analogy": true}, {"formula": "LaRh2As", "space_group": "Cmcm", "share_of_atoms": 0.268, "formation_energy_eV_per_atom": -1.006, "structure_is_by_analogy": true}, {"formula": "CaLaRh4", "space_group": "F-43m", "share_of_atoms": 0.266, "formation_energy_eV_per_atom": -0.591, "structure_is_from": "Alexandria"}, {"formula": "Ca3Rh2As2", "space_group": "Pbcm", "share_of_atoms": 0.007, "formation_energy_eV_per_atom": -1.043, "structure_is_from": "Alexandria"}], "energy_above_that_mixture_meV_per_atom": 58}, "structure": {"cell": {"a": 4.2, "c": 9.089}, "sites": [["Ca", "1a", 0, 0, 0], ["La", "1b", 0, 0, 0.5], ["Rh", "1d", 0.5, 0.5, 0.5], ["Rh", "4i", 0, 0.5, 0.2651], ["As", "2h", 0.5, 0.5, 0.1461]], "relaxed_in": "r²SCAN", "before_relaxation": {"source": "a calculated one from the Alexandria database", "space_group": "P4/mmm", "cell": {"a": 4.245, "c": 9.115}, "sites": [["Ca", "1a", 0, 0, 0], ["La", "1b", 0, 0, 0.5], ["Rh", "1d", 0.5, 0.5, 0.5], ["Rh", "4i", 0, 0.5, 0.2653], ["As", "2h", 0.5, 0.5, 0.1463]]}}, "notes_on_the_results": {"notes": ["Through its 8 As, Ca shares faces with 4 Ca, and edges with 4 Ca. That count leaves out La and Rh.", "The formation energy is relative to fcc Ca, double hcp La, fcc Rh and black As (not its usual form).", "No lower state came from starting with parallel or opposed spins."]}, "run_times": {"relaxation_and_ground_state": ["The learned potential PET-MAD, first guess at the structure, which DFT may not use (9 atoms): 8 s on 4 vCPUs (AMD EPYC).", "r²SCAN single point, 12 runs: from 9 s (9 atoms, 196 k-points, light settings) to 42 s (18 atoms, 98 k-points, spin-polarised, light settings) on 4 vCPUs (AMD EPYC), summing to 3.7 min.", "r²SCAN single point (18 atoms, 128 k-points, spin-polarised, light settings): 15 s on 16 vCPUs (AMD EPYC).", "r²SCAN relaxation (9 atoms, 294 k-points, 5 steps): 12 s on 16 vCPUs (AMD EPYC).", "r²SCAN single point with band energies (9 atoms, 294 k-points, bands at 144 k-points): 11 s on 16 vCPUs (AMD EPYC).", "Together these used 26 vCPU-minutes."]}}